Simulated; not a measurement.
{"formula": "Rb4PaU3S12", "space_group": "Im-3m", "property": "band gap", "method": {"name": "HSE06, without phonons or spin–orbit coupling", "program": "dft", "known_error": "We have no test on such magnets, and in our tests on four magnetic dioxides of actinides HSE06 missed the measured gap by 0.3 eV on average."}, "notes": ["HSE06 with spin–orbit coupling isn't set up here for magnets.", "Spin–orbit coupling, which is left out, splits a partly filled f shell, and may change this gap markedly.", "The remaining notes are on the crystal's structure and ground state.", "Few compounds of Pa have been made, so a missing competing phase is likelier than usual.", "A partly filled 5f shell has several states in r²SCAN, and a calculation can end in one that is up to 0.1 eV per atom above the lowest, with another gap and another ranking of the magnetic orders.", "The ground state's moments on uranium are the spins alone, without the orbital moments that spin–orbit coupling brings. The real moments on uranium, and their order, may be quite different, or they may vanish.", "r²SCAN puts the filled 5f levels of uranium too high and the empty ones too low, so the real gap may be much wider than r²SCAN's.", "The ground state's band edges weren't searched for again with spin–orbit coupling, so its gap with that may be too wide. The ground state's two gaps alone don't show whether spin–orbit coupling has inverted the bands.", "r²SCAN+rVV10 can choose the wrong magnetic order, or give one to a crystal that really has none."], "caution": "The crystal's structure or ground state is in some doubt; see the notes after the results.", "structure": {"cell": {"a": 10.399}, "sites": [["Rb", "8c", 0.25, 0.25, 0.25], ["Pa", "2a", 0, 0, 0], ["U", "6b", 0, 0.5, 0.5], ["S", "12d", 0.25, 0, 0.5], ["S", "12e", 0.2511, 0, 0]], "relaxed_in": "r²SCAN+rVV10", "starting_structure": "a calculated one from the Alexandria database"}, "values": {"band_gap_eV": 1.64, "gap_type": null, "least_direct_gap_eV": null, "band_gap_with_spin_orbit_eV": null}, "ground_state": {"method": "r²SCAN+rVV10", "program": "dft", "energy_above_hull_meV_per_atom": 1, "band_gap_eV": 1.04, "band_gap_with_spin_orbit_eV": 0.79, "magnetic_order": "antiferromagnetic", "kind_of_order_is_decided_in_this_method": false}, "notes_on_the_results": {"notes": ["Whether the gap is direct is left open, since the calculated cell, of 40 atoms, is nearly 8 copies of a smaller one, whose bands it folds together.", "The remaining notes are on the crystal's structure and ground state.", "Its orders lie further apart than couplings of spins could put them, mostly by their fillings of the 5f orbitals, so the order is in doubt."]}, "run_times": {"this_property": ["HSE06 single point with band energies, 2 runs (40 atoms, 4 k-points, bands at 2 k-points, spin-polarised): 6.9 to 9.1 min each on 32 vCPUs (Intel Xeon).", "PBEsol+U single point, 2 runs (40 atoms, 4 k-points, spin-polarised): 62 to 79 s each on 4 vCPUs (Intel Xeon).", "PBEsol+U search for the lowest filling of the orbitals (40 atoms, 4 k-points, spin-polarised, light settings): 1.9 min on 4 vCPUs (Intel Xeon).", "Together these used 8.8 vCPU-hours."]}}